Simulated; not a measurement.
{"formula": "SrTiF6·2H2O", "space_group": "P2_1/c", "property": "phonon spectrum", "method": {"name": "harmonic phonons by finite displacements in r²SCAN", "program": "The DFT code for the forces and phonopy 4.13 for the interpolation, with our own scripts for the force constants and sums", "known_error": "In our tests of r²SCAN on insulators without moments, the highest optical frequency at Γ, without any longitudinal shift, was typically 1.3% from the measured one (91 crystals) and the entropy at 298 K 1.2% (62), with nine in ten within about 6 and 4%, but one soft polar mode was 30% too low."}, "notes": ["The force constants are from frozen waves at 8 distinct wavevectors, on a superlattice that is at least 11 Å across.", "The LO–TO splitting is from Born charges and ε∞ found by perturbation theory with r²SCAN.", "The optical frequencies at Γ are without the shift of the longitudinal modes.", "The sums over the modes are given whether or not the crystal survives to each temperature, and leave out anharmonicity and thermal expansion.", "An instability between the calculated wavevectors could be missed, as could a weak one to a uniform strain.", "The Debye temperature is that of a Debye spectrum with the same mean frequency, and can lie far from the usual one, which rests on the sound waves.", "The dispersion's lines are in the reciprocal axes of the conventional cell, and run from Γ up to the wave that doubles the primitive cell. A point with * is interpolated, which is least sure for the lowest branches, and can make a real mode imaginary. At ζ = 0 the longitudinal modes have their shift for that direction. Only the lowest and the highest modes are listed, and … stands for the rest.", "Wavevectors q are in the reciprocal axes of the conventional cell.", "The remaining notes are on the crystal's structure and ground state.", "In a wide-gap oxide of Ti, V, Nb, Ta, Mo or W, the gap in r²SCAN is typically 0 to 15% below the measured edge of absorption, by our tests."], "structure": {"cell": {"a": 5.995, "b": 9.722, "c": 11.748, "beta": 110.55}, "sites": [["Sr", "4e", 0.2247, 0.1821, 0.0496], ["Ti", "4e", 0.1368, 0.5361, 0.23], ["O", "4e", 0.2047, 0.5852, 0.5906], ["O", "4e", 0.4411, 0.7003, 0.0127], ["H", "4e", 0.226, 0.6018, 0.6753], ["H", "4e", 0.3115, 0.6493, 0.571], ["H", "4e", 0.3245, 0.6509, 0.9456], ["H", "4e", 0.4737, 0.642, 0.0832], ["F", "4e", 0.002, 0.6555, 0.3137], ["F", "4e", 0.0084, 0.6385, 0.0886], ["F", "4e", 0.1443, 0.5673, 0.8131], ["F", "4e", 0.2741, 0.0585, 0.8776], ["F", "4e", 0.2767, 0.0898, 0.6565], ["F", "4e", 0.4128, 0.6474, 0.2689]], "relaxed_in": "r²SCAN", "starting_structure": "a calculated one from the Materials Project"}, "values": {"has_imaginary_modes": false, "highest_frequency_cm-1": 3778, "optical_frequencies_at_gamma_cm-1": [43, 47, 53, 58, 60, 62, 63, 67, 70, 70, 75, 77, 78, 79, 80, 83, 92, 95, 98, 102, 104, 107, 110, 114, 121, 121, 122, 125, 127, 131, 134, 140, 143, 143, 146, 150, 151, 155, 156, 158, 158, 162, 163, 165, 173, 174, 176, 181, 182, 184, 188, 188, 195, 197, 197, 199, 211, 214, 217, 219, 223, 235, 236, 236, 238, 245, 247, 254, 255, 258, 260, 262, 270, 275, 277, 278, 279, 280, 282, 283, 284, 286, 288, 292, 293, 293, 295, 299, 299, 303, 315, 316, 326, 406, 408, 410, 411, 455, 458, 459, 468, 473, 473, 474, 475, 481, 487, 488, 512, 518, 530, 533, 535, 547, 552, 561, 569, 570, 571, 588, 604, 605, 606, 622, 623, 629, 637, 640, 665, 667, 672, 678, 686, 688, 690, 695, 700, 766, 772, 773, 775, 1626, 1631, 1636, 1642, 1646, 1652, 1654, 1655, 3496, 3498, 3501, 3504, 3546, 3548, 3550, 3553, 3644, 3645, 3646, 3648, 3770, 3771, 3773, 3776], "highest_longitudinal_frequency_at_gamma_cm-1": 3778, "frequencies_at_zone_boundary_cm-1": {"q = (0, 1/2, 1/2)": [25, 25, 40, 40, 45, 45, 56, 56, 63, 63, 68, 68, 68, 68, 80, 80, 86, 86, 87, 87, 102, 102, 107, 107, 112, 112, 116, 116, 119, 119, 120, 120, 134, 134, 137, 137, 146, 146, 148, 148, 158, 158, 159, 159, 162, 162, 171, 171, 181, 181, 182, 182, 185, 185, 190, 190, 200, 200, 205, 205, 216, 216, 224, 224, 232, 232, 238, 238, 253, 253, 253, 253, 261, 261, 262, 262, 276, 276, 278, 278, 283, 283, 284, 284, 286, 286, 292, 292, 295, 295, 300, 300, 316, 316, 319, 319, 407, 407, 412, 412, 455, 455, 464, 464, 471, 471, 482, 482, 487, 487, 488, 488, 531, 531, 535, 535, 564, 564, 567, 567, 589, 589, 600, 600, 618, 618, 620, 620, 646, 646, 646, 646, 674, 674, 679, 679, 699, 699, 700, 700, 769, 769, 775, 775, 1631, 1631, 1636, 1636, 1652, 1652, 1653, 1653, 3498, 3498, 3505, 3505, 3548, 3548, 3551, 3551, 3645, 3645, 3647, 3647, 3770, 3770, 3776, 3776], "q = (0, 1/2, 0)": [26, 26, 42, 42, 50, 50, 56, 56, 67, 67, 70, 70, 76, 76, 78, 78, 83, 83, 87, 87, 91, 91, 96, 96, 104, 104, 114, 114, 122, 122, 133, 133, 134, 134, 142, 142, 149, 149, 152, 152, 157, 157, 157, 157, 161, 161, 170, 170, 178, 178, 180, 180, 186, 186, 194, 194, 198, 198, 205, 205, 215, 215, 224, 224, 233, 233, 237, 237, 247, 247, 258, 258, 261, 261, 266, 266, 271, 271, 281, 281, 282, 282, 285, 285, 286, 286, 294, 294, 295, 295, 298, 298, 308, 308, 324, 324, 407, 407, 412, 412, 456, 456, 463, 463, 470, 470, 482, 482, 486, 486, 492, 492, 530, 530, 541, 541, 548, 548, 567, 567, 591, 591, 599, 599, 617, 617, 623, 623, 645, 645, 651, 651, 672, 672, 680, 680, 693, 693, 708, 708, 768, 768, 776, 776, 1630, 1630, 1639, 1639, 1651, 1651, 1654, 1654, 3497, 3497, 3508, 3508, 3547, 3547, 3551, 3551, 3646, 3646, 3646, 3646, 3770, 3770, 3775, 3775], "q = (0, 0, 1/2)": [32, 32, 40, 40, 45, 45, 53, 53, 60, 60, 66, 66, 73, 73, 78, 78, 88, 88, 90, 90, 96, 96, 102, 102, 110, 110, 115, 115, 119, 119, 126, 126, 136, 136, 137, 137, 140, 140, 144, 144, 155, 155, 162, 162, 166, 166, 173, 173, 180, 180, 182, 182, 188, 188, 194, 194, 197, 197, 207, 207, 215, 215, 226, 226, 234, 234, 239, 239, 252, 252, 254, 254, 258, 258, 264, 264, 277, 277, 278, 278, 281, 281, 284, 284, 289, 289, 291, 291, 293, 293, 300, 300, 311, 311, 323, 323, 408, 408, 410, 410, 455, 455, 465, 465, 473, 473, 476, 476, 485, 485, 495, 495, 525, 525, 542, 542, 554, 554, 562, 562, 590, 590, 606, 606, 612, 612, 625, 625, 635, 635, 668, 668, 669, 669, 683, 683, 691, 691, 703, 703, 770, 770, 774, 774, 1629, 1629, 1638, 1638, 1649, 1649, 1655, 1655, 3499, 3499, 3503, 3503, 3548, 3548, 3553, 3553, 3644, 3644, 3649, 3649, 3770, 3770, 3777, 3777], "q = (1/2, 1/2, 0)": [38, 38, 56, 56, 59, 59, 63, 63, 68, 68, 72, 72, 74, 74, 82, 82, 86, 86, 92, 92, 96, 96, 102, 102, 107, 107, 114, 114, 122, 122, 128, 128, 133, 133, 137, 137, 141, 141, 146, 146, 149, 149, 155, 155, 165, 165, 166, 166, 179, 179, 180, 180, 188, 188, 193, 193, 203, 203, 207, 207, 212, 212, 218, 218, 235, 235, 238, 238, 249, 249, 256, 256, 262, 262, 262, 262, 274, 274, 277, 277, 286, 286, 289, 289, 293, 293, 296, 296, 297, 297, 303, 303, 311, 311, 320, 320, 415, 415, 421, 421, 462, 462, 471, 471, 478, 478, 482, 482, 492, 492, 496, 496, 530, 530, 535, 535, 550, 550, 569, 569, 585, 585, 598, 598, 603, 603, 620, 620, 622, 622, 637, 637, 667, 667, 684, 684, 690, 690, 711, 711, 772, 772, 786, 786, 1629, 1629, 1640, 1640, 1649, 1649, 1657, 1657, 3496, 3496, 3501, 3501, 3549, 3549, 3553, 3553, 3645, 3645, 3646, 3646, 3771, 3771, 3772, 3772], "q = (1/2, 0, 1/2)": [38, 38, 52, 52, 57, 57, 64, 64, 68, 68, 71, 71, 75, 75, 80, 80, 82, 82, 95, 95, 100, 100, 106, 106, 111, 111, 118, 118, 122, 122, 125, 125, 131, 131, 134, 134, 138, 138, 146, 146, 154, 154, 157, 157, 160, 160, 172, 172, 177, 177, 180, 180, 190, 190, 195, 195, 202, 202, 204, 204, 214, 214, 216, 216, 230, 230, 240, 240, 252, 252, 255, 255, 261, 261, 262, 262, 270, 270, 279, 279, 282, 282, 288, 288, 293, 293, 295, 295, 303, 303, 304, 304, 315, 315, 315, 315, 411, 411, 424, 424, 463, 463, 473, 473, 476, 476, 481, 481, 486, 486, 491, 491, 530, 530, 548, 548, 555, 555, 577, 577, 580, 580, 588, 588, 611, 611, 619, 619, 621, 621, 641, 641, 670, 670, 675, 675, 697, 697, 706, 706, 776, 776, 787, 787, 1631, 1631, 1637, 1637, 1653, 1653, 1655, 1655, 3498, 3498, 3499, 3499, 3549, 3549, 3553, 3553, 3644, 3644, 3647, 3647, 3771, 3771, 3772, 3772], "q = (1/2, 0, 0)": [40, 46, 48, 54, 55, 59, 59, 66, 66, 68, 70, 73, 74, 76, 82, 89, 89, 89, 90, 94, 94, 101, 101, 104, 108, 110, 111, 115, 124, 124, 126, 127, 133, 134, 136, 136, 137, 143, 144, 148, 149, 155, 156, 157, 158, 164, 167, 171, 175, 177, 180, 184, 184, 190, 192, 194, 203, 204, 205, 206, 213, 213, 216, 220, 227, 236, 238, 241, 246, 253, 255, 258, 261, 261, 262, 263, 272, 273, 276, 281, 282, 285, 287, 288, 292, 293, 294, 295, 301, 301, 302, 303, 313, 316, 316, 319, 410, 413, 420, 429, 458, 466, 470, 472, 472, 477, 479, 483, 488, 489, 490, 502, 530, 536, 543, 545, 552, 552, 569, 572, 575, 583, 593, 604, 604, 608, 611, 619, 620, 630, 631, 654, 663, 671, 676, 684, 688, 694, 708, 708, 772, 776, 781, 795, 1629, 1634, 1636, 1636, 1652, 1654, 1655, 1656, 3496, 3498, 3498, 3501, 3548, 3550, 3553, 3555, 3644, 3646, 3646, 3647, 3770, 3771, 3772, 3772], "q = (1/2, 1/2, 1/2)": [42, 42, 56, 56, 57, 57, 66, 66, 70, 70, 70, 70, 76, 76, 79, 79, 84, 84, 90, 90, 100, 100, 102, 102, 108, 108, 109, 109, 118, 118, 128, 128, 132, 132, 135, 135, 146, 146, 146, 146, 155, 155, 155, 155, 162, 162, 167, 167, 179, 179, 181, 181, 190, 190, 193, 193, 204, 204, 205, 205, 213, 213, 215, 215, 235, 235, 238, 238, 253, 253, 254, 254, 261, 261, 263, 263, 274, 274, 278, 278, 281, 281, 289, 289, 294, 294, 297, 297, 297, 297, 303, 303, 316, 316, 316, 316, 417, 417, 418, 418, 465, 465, 468, 468, 477, 477, 482, 482, 493, 493, 496, 496, 531, 531, 536, 536, 558, 558, 567, 567, 585, 585, 587, 587, 606, 606, 618, 618, 630, 630, 632, 632, 672, 672, 676, 676, 702, 702, 703, 703, 777, 777, 783, 783, 1630, 1630, 1639, 1639, 1652, 1652, 1656, 1656, 3497, 3497, 3501, 3501, 3548, 3548, 3553, 3553, 3645, 3645, 3646, 3646, 3771, 3771, 3772, 3772]}, "dispersion_cm-1": {"(ζ, 0, 0)": {"ζ = 0": [0, 0, 0, 43, 47, 53, 58, 60, 62, 63, 67, 70, 70, 75, 77, 79, 79, "…", 3649, 3770, 3771, 3774, 3776], "ζ = 1/4*": [28, 36, 43, 46, 55, 57, 60, 63, 65, 66, 67, 70, 71, 76, 78, "…", 3648, 3770, 3771, 3773, 3775], "ζ = 1/2": [40, 46, 48, 54, 55, 59, 59, 65, 66, 68, 70, 73, 74, 76, 82, "…", 3647, 3770, 3771, 3772, 3772]}, "(0, ζ, 0)": {"ζ = 0": [0, 0, 0, 43, 48, 53, 58, 60, 62, 63, 67, 70, 70, 75, 77, 78, 79, "…", 3648, 3770, 3771, 3773, 3776], "ζ = 1/4*": [15, 22, 31, 42, 45, 53, 56, 58, 64, 67, 68, 70, 70, 73, 78, "…", 3647, 3770, 3771, 3774, 3776], "ζ = 1/2": [26, 26, 42, 42, 50, 50, 56, 56, 67, 67, 70, 70, 76, 76, 78, 78, 83, 83, 87, 87, 91, 91, 96, 96, 104, 104, 114, 114, 122, 122, "…", 3551, 3551, 3646, 3646, 3646, 3646, 3770, 3770, 3775, 3775]}, "(0, 0, ζ)": {"ζ = 0": [0, 0, 0, 43, 47, 53, 58, 60, 62, 63, 67, 70, 70, 75, 77, 79, 79, "…", 3651, 3770, 3771, 3776, 3778], "ζ = 1/4*": [16, 20, 25, 44, 46, 54, 55, 57, 60, 64, 66, 66, 72, 73, 77, "…", 3650, 3770, 3771, 3776, 3778], "ζ = 1/2": [32, 32, 40, 40, 45, 45, 53, 53, 60, 60, 66, 66, 73, 73, 78, 78, 88, 88, 90, 90, 96, 96, 102, 102, 111, 111, 115, 115, 119, 119, "…", 3553, 3553, 3645, 3645, 3649, 3649, 3770, 3770, 3777, 3777]}}, "density_of_states": {"bin_width_cm-1": 200, "percent_of_modes": [34, 23, 16, 13, 0, 0, 0, 0, 5, 0, 0, 0, 0, 0, 0, 0, 0, 5, 5]}, "mean_frequency_cm-1": 690, "mean_frequency_by_element_cm-1": {"Sr": 136, "Ti": 365, "O": 378, "H": 1684, "F": 277}, "debye_temperature_of_the_mean_frequency_K": 1323, "widest_gap_cm-1": 1839, "branch_groups": [{"branches": 96, "range_cm-1": [0, 326], "kinetic_energy_percent": {"F": 55, "O": 22, "Sr": 12}}, {"branches": 4, "range_cm-1": [406, 429], "kinetic_energy_percent": {"H": 68, "F": 22}}, {"branches": 40, "range_cm-1": [455, 712], "kinetic_energy_percent": {"F": 45, "H": 39, "Ti": 13}}, {"branches": 4, "range_cm-1": [766, 804], "kinetic_energy_percent": {"H": 85}}, {"branches": 8, "range_cm-1": [1626, 1657], "kinetic_energy_percent": {"H": 93}}, {"branches": 4, "range_cm-1": [3496, 3513], "kinetic_energy_percent": {"H": 95}}, {"branches": 4, "range_cm-1": [3546, 3561], "kinetic_energy_percent": {"H": 95}}, {"branches": 4, "range_cm-1": [3644, 3657], "kinetic_energy_percent": {"H": 94}}, {"branches": 4, "range_cm-1": [3770, 3778], "kinetic_energy_percent": {"H": 94}}], "zero_point_energy_meV_per_atom": 128.3, "vibrational_free_energy_meV_per_atom": {"50 K": 128, "100 K": 126, "200 K": 115, "298 K": 97, "600 K": 9, "1000 K": -157}, "vibrational_entropy_J_per_K_mol_atoms": {"50 K": 2.2, "100 K": 6.5, "200 K": 14.5, "298 K": 20.8, "600 K": 34.1, "1000 K": 45.0}, "isochoric_heat_capacity_J_per_K_mol_atoms": {"50 K": 4.0, "100 K": 8.7, "200 K": 14.3, "298 K": 17.2, "600 K": 20.5, "1000 K": 22.0}, "isochoric_specific_heat_at_298_K_J_per_g_K": 0.842, "mean_on_site_force_constant_N_per_m": {"Sr": 126, "Ti": 506, "O": 580, "H": 280, "F": 123}, "rms_displacement_along_one_axis_at_298_K_Å": {"Sr": 0.115, "Ti": 0.107, "O": 0.151, "H": 0.221, "F": 0.167}, "rms_displacement_along_one_axis_at_0_K_Å": {"Sr": 0.044, "Ti": 0.044, "O": 0.077, "H": 0.155, "F": 0.075}, "rms_displacement_by_axis_at_298_K_Å": {"Sr": {"a": 0.118, "b": 0.116, "c": 0.113}, "Ti": {"a": 0.112, "b": 0.105, "c": 0.107}, "O": {"a": 0.139, "b": 0.15, "c": 0.157}, "H": {"a": 0.218, "b": 0.221, "c": 0.225}, "F": {"a": 0.166, "b": 0.168, "c": 0.167}}}, "ground_state": {"method": "r²SCAN", "program": "dft", "energy_above_hull_meV_per_atom": 0, "magnetic_order": "none"}, "notes_on_the_results": {"notes": ["The zone's boundary is listed only where a wave doubles the cell. The softest mode there has 46% of its kinetic energy on F, 27% on Sr and 16% on Ti. H moves furthest."]}, "run_times": {"this_property": ["r²SCAN single point, 381 runs: from 15 s (56 atoms, 16 k-points) to 2.4 min (112 atoms, 2×2×2 k-mesh) on 16 vCPUs, summing to 5.5 h.", "r²SCAN DFPT permittivity and Born charges with their ground state (56 atoms, 16 k-points, further k-points of its own for the field's response): 64 s on 16 vCPUs (Intel Xeon).", "phonopy, phonon spectrum and thermal properties from given force constants (56 atoms): 53 s on 4 vCPUs (Intel Xeon).", "phonopy, phonon density of states from given force constants (56 atoms): 6 s on 4 vCPUs (Intel Xeon).", "phonopy, phonon dispersion from given force constants (56 atoms): 3 s on 4 vCPUs (Intel Xeon).", "Together these used 88 vCPU-hours."]}}